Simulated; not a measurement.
{"series": "Mo on Ga's site in different crystals, at a charge of +1, as a scatterer of heat", "what_changes": "the host, in order of its own conductivity", "about": "These values are gathered from the members' own records, and the series may have further members that aren't given here. A pair of members is compared in the methods that have both. The methods disagree on it if two put it in opposite orders, each by more than any stated margin, and it's otherwise too close to tell if one is within that margin. Signs are counted likewise. A percentage is null where the mean size is within the margin. Agreement between methods doesn't show that they're right.", "quantities": [{"quantity": "the thermal resistivity that 1e20 defects per cm³ add at 300 K, in m K/kW", "methods_and_checks": ["Each value is from VASP's force constants in that method, our T-matrix for one defect, and phono3py's Boltzmann equation, with our own sum over the three lowest branches. HSE06 and PBEsol take part of their force constants from r²SCAN, so the three aren't independent. Scattering by free carriers is left out, and for dopants that give them the measured added resistivity is typically four times r²SCAN's. For other impurities r²SCAN's is typically off by a factor of 1.6, either way. Both missed our pass mark of 1.5. Defects nearly always lower the conductivity, so the tally of signs says little here."], "members": [{"member": "β-Ga2O3", "note": "It's at 4i (0.0907, 0, 0.295).", "r²SCAN": 21.0, "HSE06": 21.5}, {"member": "GaAs", "r²SCAN": 7.12, "HSE06": 7.5, "PBEsol": 9.65}, {"member": "GaP", "r²SCAN": 5.8, "HSE06": 6.19, "PBEsol": 7.4}, {"member": "GaN", "r²SCAN": 2.97, "HSE06": 2.87, "PBEsol": 3.36}], "agreement": {"all methods": {"on_each_member's_sign": {"agree": 4, "disagree": 0}, "on_each_pair's_order": {"agree": 6, "disagree": 0}}, "HSE06 against r²SCAN": {"on_each_member's_sign": {"agree": 4, "disagree": 0}, "on_each_pair's_order": {"agree": 6, "disagree": 0}, "mean_difference": 0.293, "mean_absolute_difference_as_percent_of_the_mean_size": 3.7, "mean_absolute_difference_in_changes_between_members_as_percent_of_their_mean_size": 3.3}, "PBEsol against r²SCAN": {"on_each_member's_sign": {"agree": 3, "disagree": 0}, "on_each_pair's_order": {"agree": 3, "disagree": 0}, "mean_difference": 1.51, "mean_absolute_difference_as_percent_of_the_mean_size": 28.4, "mean_absolute_difference_in_changes_between_members_as_percent_of_their_mean_size": 51.6}}}, {"quantity": "the fall in the conductivity, as a mean over directions, at 300 K with 1e20 defects per cm³, in per cent", "methods_and_checks": ["Each value is from VASP's force constants in that method, our T-matrix for one defect, and phono3py's Boltzmann equation, with our own sum over the three lowest branches. HSE06 and PBEsol take part of their force constants from r²SCAN, so the three aren't independent. Scattering by free carriers is left out, and for dopants that give them the measured added resistivity is typically four times r²SCAN's. For other impurities r²SCAN's is typically off by a factor of 1.6, either way. Both missed our pass mark of 1.5. Defects nearly always lower the conductivity, so the tally of signs says little here."], "members": [{"member": "β-Ga2O3", "note": "It's at 4i (0.0907, 0, 0.295).", "r²SCAN": 28.6, "HSE06": 26.1}, {"member": "GaAs", "r²SCAN": 23.5, "HSE06": 26.0, "PBEsol": 26.3}, {"member": "GaP", "r²SCAN": 37.3, "HSE06": 41.2, "PBEsol": 42.1}, {"member": "GaN", "r²SCAN": 41.2, "HSE06": 40.3, "PBEsol": 42.6}], "agreement": {"margin": 1.0, "all methods": {"on_each_member's_sign": {"agree": 4, "disagree": 0}, "on_each_pair's_order": {"agree": 4, "disagree": 0, "too_close_to_tell": 2}}, "HSE06 against r²SCAN": {"on_each_member's_sign": {"agree": 4, "disagree": 0}, "on_each_pair's_order": {"agree": 4, "disagree": 0, "too_close_to_tell": 2}, "mean_difference": 0.75, "mean_absolute_difference_as_percent_of_the_mean_size": 7.5, "mean_absolute_difference_in_changes_between_members_as_percent_of_their_mean_size": 36.6}, "PBEsol against r²SCAN": {"on_each_member's_sign": {"agree": 3, "disagree": 0}, "on_each_pair's_order": {"agree": 2, "disagree": 0, "too_close_to_tell": 1}, "mean_difference": 3.0, "mean_absolute_difference_as_percent_of_the_mean_size": 8.8, "mean_absolute_difference_in_changes_between_members_as_percent_of_their_mean_size": 19.2}}}, {"quantity": "the guest's mean stiffness against being moved alone, as a change in per cent from that of the atom that it replaces", "methods_and_checks": ["Each value is from VASP's force constants in that method, our T-matrix for one defect, and phono3py's Boltzmann equation, with our own sum over the three lowest branches. HSE06 and PBEsol take part of their force constants from r²SCAN, so the three aren't independent. Scattering by free carriers is left out, and for dopants that give them the measured added resistivity is typically four times r²SCAN's. For other impurities r²SCAN's is typically off by a factor of 1.6, either way. Both missed our pass mark of 1.5."], "members": [{"member": "β-Ga2O3", "note": "It's at 4i (0.0907, 0, 0.295).", "r²SCAN": 14.0, "HSE06": 17.0}, {"member": "GaAs", "r²SCAN": 53.0, "HSE06": 44.0, "PBEsol": 62.0}, {"member": "GaP", "r²SCAN": 52.0, "HSE06": 45.0, "PBEsol": 61.0}, {"member": "GaN", "r²SCAN": 16.0, "HSE06": 18.0, "PBEsol": 17.0}], "agreement": {"margin": 2.0, "all methods": {"on_each_member's_sign": {"agree": 4, "disagree": 0}, "on_each_pair's_order": {"agree": 4, "disagree": 0, "too_close_to_tell": 2}}, "HSE06 against r²SCAN": {"on_each_member's_sign": {"agree": 4, "disagree": 0}, "on_each_pair's_order": {"agree": 4, "disagree": 0, "too_close_to_tell": 2}, "mean_difference": -2.75, "mean_absolute_difference_as_percent_of_the_mean_size": 15.6, "mean_absolute_difference_in_changes_between_members_as_percent_of_their_mean_size": 29.4}, "PBEsol against r²SCAN": {"on_each_member's_sign": {"agree": 3, "disagree": 0}, "on_each_pair's_order": {"agree": 2, "disagree": 0, "too_close_to_tell": 1}, "mean_difference": 6.33, "mean_absolute_difference_as_percent_of_the_mean_size": 15.7, "mean_absolute_difference_in_changes_between_members_as_percent_of_their_mean_size": 21.6}}}]}